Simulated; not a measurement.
{"formula": "CrW2Se2S4", "space_group": "R3m", "property": "electronic permittivity and Born charges", "method": {"name": "HSE06 perturbation theory, with the ions held, on the structure from r²SCAN+rVV10, in its magnetic order and averaged over that order's domains", "program": "dft", "known_error": "In our tests of HSE06 on 15 magnetic insulators, beside four in which it gave no value or didn't finish, the electronic permittivity was typically 6% from the measured one, and no crystal's mean error was much over 10%, except in two compounds of Eu, whose values were 20 and 51% too high, but no tested crystal was made of layers or chains."}, "notes": ["The structure's stability wasn't tested in HSE06.", "The values leave out spin–orbit coupling.", "The remaining notes are on the crystal's structure and ground state.", "r²SCAN+rVV10 can choose the wrong magnetic order, or give one to a crystal that really has none."], "caution": "Some of these results are doubtful; see the notes after them.", "values": {"electronic_permittivity": null, "refractive_index": null, "principal_refractive_indices": null, "birefringence": null, "reflectance_below_the_gap": null, "electronic_polarisability_Å3_per_formula_unit": null, "electronic_permittivity_tensor": null, "born_charges_e": null}, "structure": {"cell": {"a": 3.199, "c": 56.987}, "sites": [["Cr", "3a", 0, 0, 0], ["W", "3a", 0, 0, 0.2213], ["W", "3a", 0, 0, 0.4454], ["Se", "3a", 0, 0, 0.3053], ["Se", "3a", 0, 0, 0.3614], ["S", "3a", 0, 0, 0.0848], ["S", "3a", 0, 0, 0.1393], ["S", "3a", 0, 0, 0.5273], ["S", "3a", 0, 0, 0.5818]], "relaxed_in": "r²SCAN+rVV10", "starting_structure": "a calculated one from the Alexandria database"}, "ground_state": {"method": "r²SCAN+rVV10", "program": "dft", "energy_above_hull_meV_per_atom": 59, "magnetic_order": "antiferromagnetic"}, "notes_on_the_results": {"notes": ["The numbers that follow are only as calculated, and are too unsure to count as results. The response to a field didn't converge with the k-points of our usual mesh, and a run on a finer one gave no result.", "Electronic permittivity ε∞, with the ions held: 19.95 in the plane of a and b and 5.43 along c, with a mean of 15.11. Well below the gap and above the vibrations, the mean gives a refractive index of 3.888, and the birefringence is 2.135, with the lower index for a field along c.", "Born charges in e, as means over directions, with their range over an element's sites: Cr −1.75, W −0.46 to −0.45, Se +0.88 to +0.89, S +0.22 to +0.23.", "Where the gap without exact exchange is narrow or closed, as it is here, HSE06's electronic permittivity can be far off.", "The remaining notes are on the crystal's structure and ground state.", "The crystal's relaxation began in space group P3m1 with 9 atoms in the primitive cell, and didn't keep that symmetry.", "Calculated moments can open a gap as narrow as this crystal's in one that is really a metal, as r²SCAN's do in TaSe₂, though a real gap may also be wider."]}, "run_times": {"this_property": ["HSE06 single point (36 atoms, 12 k-points, spin-polarised): 2.9 min on 16 vCPUs (AMD EPYC).", "HSE06 DFPT permittivity and Born charges with their ground state (36 atoms, 12 k-points, spin-polarised): 3.7 h on 32 vCPUs (AMD EPYC).", "PBEsol+U single point, 6 runs (36 atoms, 16 k-points, spin-polarised): 36 s to 1.9 min each on 4 vCPUs, summing to 6.5 min.", "PBEsol+U single point (36 atoms, 60 k-points, spin-polarised): 29 s on 16 vCPUs (AMD EPYC).", "PBEsol+U search for the lowest filling of the orbitals (36 atoms, 9 k-points, spin-polarised, light settings): 3.1 min on 16 vCPUs (AMD EPYC).", "PBEsol+U single point with band energies, 3 runs (36 atoms, 60 k-points, spin-polarised): from 84 s (bands at 55 k-points) to 2.4 min (bands at 40 k-points) on 16 vCPUs, summing to 5.4 min.", "HSE06 DFPT permittivity and Born charges with their ground state, out of memory (36 atoms, 60 k-points, spin-polarised): 7.4 h on 32 vCPUs (Intel Xeon).", "Together these used 358 vCPU-hours."]}}